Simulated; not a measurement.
{"formula": "MgBe2S3", "space_group": "Cc", "property": "point defect", "of": {"defect": "Li on Mg's site"}, "method": {"name": "r²SCAN supercell at one k-point, searched from several starting structures in PBEsol, corrected for its size, and set against HSE06's band edges", "program": "VASP 6.6.1, with our DFT code for the band edges and the permittivity, and pydefect 0.10.1 for the correction", "known_error": "Twenty-four acceptors' levels were 0.26 eV from measured ones on average, and mostly too deep, and localised holes were up to 0.8 eV too deep; formation energies were 0.5 eV off for Schottky and Frenkel pairs, nearly all in halides, and a like calculation of neutral oxygen vacancies was 0.8 eV off."}, "notes": ["Charges from +1 to −1 were calculated, in a supercell of 48 atoms whose images lie 9.5 Å apart. There, at one mean-value k-point, away from Γ, VASP relaxed ten defect structures with PBEsol, and then, with r²SCAN, the best at each charge that the defect held. A relaxation stops, often at its first step in the second functional, once it is predicted to gain under 4 meV more in the first or 8 meV in the second, and that gain is counted. One that runs out of steps may have up to 50 meV left. The size correction (after Kumagai and Oba) uses a static permittivity of 7.2 to 7.5 by axis.", "This Li has no valence electron left to give once the defect's charge is −1, so at +1 the further holes are on the host's atoms. Only the nearest neighbours are listed, so longer bonds may be left out. HSE06 often makes so wide a gap too narrow, by a few tenths of an eV or, in the widest, by over 2 eV, so levels may lie further from one edge or both than is given, and one just inside the true gap may be missed. The edges' error also passes into the formation energies of charged states, and of those with a shallow or localised carrier.", "The remaining notes are on the crystal's structure and ground state.", "The gap in r²SCAN is typically 20 to 30% too narrow, by our tests."], "caution": "Some of these results are doubtful; see the notes after them.", "structure": {"cell": {"a": 6.264, "b": 10.977, "c": 6.203, "beta": 108.31}, "sites": [["Mg", "4a", 0, 0.0883, 0], ["Be", "4a", 0.0028, 0.4168, 0.994], ["Be", "4a", 0.4956, 0.243, 0.9931], ["S", "4a", 0.3538, 0.3978, 0.0944], ["S", "4a", 0.3583, 0.2302, 0.627], ["S", "4a", 0.4072, 0.0803, 0.1303]], "relaxed_in": "r²SCAN", "starting_structure": "a calculated one from the Alexandria database"}, "values": {"host_band_gap_eV": 4.12, "stable_charges": [1, 0, -1], "transition_levels": [{"charges": "+1/0", "above_valence_band_eV": null, "below_conduction_band_eV": null}, {"charges": "0/-1", "above_valence_band_eV": 0.97, "below_conduction_band_eV": 3.14, "kind": "hole localised at the defect"}], "formation_energy_with_fermi_level_at_valence_band_top_eV": {"+1": 0.56, "0": 0.86, "-1": 1.84}, "formation_energy_with_fermi_level_in_mid_gap_eV": -0.22, "growth_for_these_energies": {"favours_the_defect": "most", "chemical_potentials_from_elements_at_0_K_eV": {"Li": -2.27, "Mg": -3.35}, "in_equilibrium_with": ["the phases into which the crystal would decompose, in its place", "elemental S", "solid MgS from the Materials Project", "solid Li₂S from the Materials Project"]}, "unpaired_electrons": {"+1": 0, "0": 1, "-1": 0}, "capture_of_a_carrier": {"charge_before": 0, "captures": "electron", "zero_phonon_line_eV": 3.14, "relaxation_energy_eV": 0.53, "mean_phonon_energy_meV": 50, "huang_rhys_factor": 10.5, "classical_barrier_to_nonradiative_capture_eV": 3.22, "emission_peak_if_radiative_eV": 2.61, "emission_width_at_300_K_eV": 0.44}}, "ground_state": {"method": "r²SCAN", "program": "our DFT code", "energy_above_hull_meV_per_atom": 66, "magnetic_order": "none"}, "notes_on_the_results": {"notes": ["Aligned by the mean electrostatic potential, HSE06's valence-band top lies 0.44 eV below r²SCAN's, and its conduction-band bottom 0.06 eV above r²SCAN's, whose gap is 3.61 eV with the supercell's settings. Unless it is said below, a deep level stays put while those edges move, so its depth changes by that edge's shift.", "The level (+1/0) isn't settled, since if the localised hole comes out too deep, it comes out too near the valence band. The crossing (+1/−1) doesn't depend on that, and lies 0.64 eV above the valence-band top. At the level (0/−1) the hole is localised on a single S (one with 2 Be, 1 Li and 1 Mg neighbours). Its energy is taken from the orbital that it empties, in the distorted cell with that orbital filled, since r²SCAN would spread it out, and moves with the valence-band top from r²SCAN to HSE06.", "At a charge of −1, it has 4 S at 2.33 to 2.39 Å, where Mg had 4 S at 2.40 to 2.43 Å. At a charge of +1, it has 4 S at 2.34 to 2.57 Å, where Mg had 4 S at 2.40 to 2.43 Å, and one S atom has moved 1.3 Å off its site, and two S have formed a bond of 2.10 Å. At a charge of 0 the defect has the localised hole. 53% of its orbital is on one S, with 12% on another S nearby. The first S's 2 bonds to Be, of 2.07 Å, lengthen by between 0.04 and 0.07 Å, its bond to Li, of 2.33 Å, lengthens by 0.32 Å, and its bond to Mg, of 2.39 Å, lengthens by 0.07 Å. The S moves 0.21 Å relative to those neighbours.", "These energies put the crystal 66 meV per atom above its competing phases of other formulas, so it is taken as level with them, which narrows the chemical potentials' range or fixes them.", "At a charge of 0 the defect can capture an electron from the conduction-band bottom, which frees 3.14 eV. The atoms then move, by 1.5 amu^½ Å in mass-weighted distance, and give 0.53 eV to phonons, so the emission peaks at 2.61 eV. Of that relaxation, 0.16 eV is the correction for the cell's size, mostly for the ions' polarisation beyond it. The motion and its forces are only those within the cell. By the forces that set off that motion, the phonons' mean energy is 50 meV, and so the Huang–Rhys factor is 10. That makes the band 0.39 eV wide at half its height in the cold, and 0.44 eV at 300 K. The two states' parabolas cross 3.2 eV up, which is the classical barrier to capture without light. Any error in HSE06's gap passes into these energies. Stiff modes rule the phonons' mean energy, so the Huang–Rhys factor is a lower bound. In our tests in GaN, this method's emission peaks were 0.15 to 0.9 eV too low.", "These numbers aren't settled, and are only for information. Counted from the valence-band top, the runs put the level (+1/0) at 0.31 eV.", "With the Fermi level less than 2.28 eV below the conduction-band bottom its energy is below zero, so it would form until it had pushed the Fermi level back. No growth is in equilibrium with so unstable a crystal. Its own atoms' chemical potentials are on average 0.07 eV higher than those that are used, and one element's may be many times that, which would shift the formation energies, but not the levels."]}, "run_times": {"this_property": ["Our DFT code, r²SCAN single point (12 atoms, 60 k-points): 6 s on 4 vCPUs (AMD EPYC).", "Our DFT code, HSE06 single point with band energies (12 atoms, 3×3×3 k-mesh, bands at 2 k-points): 29 s on 16 vCPUs (AMD EPYC).", "Our DFT code, r²SCAN single point with band energies (12 atoms, 108 k-points, bands at 4 k-points): 7 s on 16 vCPUs (Intel Xeon).", "Our DFT code, r²SCAN DFPT Γ-point phonons, permittivity and Born charges with their ground state (12 atoms, 60 k-points, further k-points of its own for the field's response): 31 s on 16 vCPUs (Intel Xeon).", "pydefect, finite-size charge corrections, 16 runs: 2 s each on 4 vCPUs (Intel Xeon), summing to 32 s.", "Its runs, timed or not, include those on the perfect crystal, and any on an element, but not those behind its hull of competing phases."]}}